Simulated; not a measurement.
{"fragment": "(CH3)3CNH2", "formula": "C4H11N", "covered_by": "hfac*, 3 in the cell, or 1.9 a nm²", "abbreviations": {"hfac": "hexafluoroacetylacetonate, C5HO2F6"}, "face": "Ir(111)", "about": "Part of a network of reactions for the thermal atomic layer deposition of Ir on itself. The slab was cut from the crystal at rev-vdW-DF2's lattice (a = 3.859 Å), and is 11.1 Å thick, with its lowest 67% of atoms held. In rev-vdW-DF2's tests of this slab with Cl, CO and an adatom, a finer k-mesh than the energies' moved an energy of adsorption by up to 0.02 eV (1.0%), a wider cell (where the site was the same) by 0.05 eV (2.3%), and more held layers by 0.06 eV (2.9%), where the percentages are of those energies' mean size.", "method": "Plane-wave PAW DFT in our DFT code. rev-vdW-DF2 made the structures and vibrations, from starts that learned potentials proposed, and r²SCAN+rVV10, optB88-vdW and RPBE are single points on those structures. optB88-vdW is close kin to rev-vdW-DF2, so their agreement shows little. RPBE has no dispersion, so it binds large fragments too weakly, to the slab and to each other. A star marks what is adsorbed. Energies are electronic, with no zero-point energy unless they say so. PET-MAD ran with D3 dispersion. The slab is Ir150, with its lowest 100 atoms held, in a cell of 1.61 nm² by 30 Å, with a dipole correction. Its k-mesh is 2×2 shifted for structures and 3×3 shifted for energies, which are extrapolated from a Gaussian smearing of 0.2 eV. Each energy had a search for lower electronic states. rev-vdW-DF2's also tested for a magnet, and the other methods have spin only where it found one. In a bond or a structure the slab's atoms are marked (s) and the layer's (l), and z is from the slab's highest atom under the layer alone. Atoms count as bonded within 1.22 times the sum of their covalent radii plus 0.1 Å, and hollows of different stacking aren't told apart. Wavenumbers are with the slab held still, so by the reduced mass the stretch of a bond to one of its atoms is too low, by up to about half where that atom is much the lighter. The layer is held still too, so the stretch of a heavy atom's bond to one of its light atoms can be several times too low. The layer's copies are spectators, and whatever the equation names is added to them. Every structure has that same count, which stay whole on the slab but are arranged anew, and its energy is taken against the layer alone, as its own search arranged it, which needn't be the lowest way. What is added can squeeze the spectators into the rest of a small cell, which can cost more than on a wide face at this coverage. Only a metal atom that is added, bare or in a complex, may bond to spectators, and not if one of its ligands is their like. Any other bond to one counts as another species, and so as another step. Whether such a layer would form, or last at a process's temperature, isn't tested here.", "the_layer_alone_in_rev-vdW-DF2": {"copies_by_their_bonds": {"C to 1 Ir (×2); O to 1 Ir (×2)": 3}}, "known_errors": ["Against 9 binding energies of H, O and small molecules on Ru, Rh and Ir, derived from measurements, the mean absolute error was 0.33 eV (29% of the mean size) in rev-vdW-DF2, 0.49 (43%) in r²SCAN+rVV10, 0.33 (29%) in optB88-vdW and 0.29 (25%) in RPBE. In rev-vdW-DF2, all of them were too strong. RPBE's error is mostly that of NH₃ and two alkanes, which it binds too weakly or not at all. In rev-vdW-DF2, 7 differences between them of over 0.2 eV (0.61 on average) were 25% off, and 100% had the right sign. So rev-vdW-DF2 missed our pass mark (0.2 eV and 25%, with differences under 50% off and 85% right in sign). Trends between faces are barely tested. No measured case had a halogen, a precursor or a large ligand, or was on Mo or a compound.", "That check is of clean faces. Among spectators only two values were checked, water's binding among O on Ru and CO's barrier to burning among O on Rh (with 0.44 of a layer, against the measured 0.5), and the mean absolute error was 0.18 eV (20% of the mean size) in rev-vdW-DF2, 0.33 (37%) in r²SCAN+rVV10, 0.18 (21%) in optB88-vdW and 0.27 (30%) in RPBE. These are too few for a pass.", "A lower arrangement may exist. A fragment that is no step's reactant has seldom had such a start.", "Of 161 random states and tops on covered faces, a search twice as long from another seed found one lower by over 0.1 eV for 29 (18%), by 1.12 eV at most, and only a higher one for 25. It found one for 1 of the 2 that had none.", "In 14 random cases with no spin in the narrower cells, VASP's r²SCAN+rVV10 gave the saddles' heights over their two ends within 0.008 eV of this program's on average (1.0% of their mean size), and 0.04 eV at worst."], "search": "The learned potential PET-MAD relaxed 73 starts, and then 48 changes to the lowest. Another learned potential relaxed the lowest again. DFT relaxed 3 of the proposed structures.", "reaction": "(CH3)3CNH2(g) → (CH3)3CNH2*", "its_energy_eV": {"covered": {"rev-vdW-DF2": -1.95, "r²SCAN+rVV10": -2.37, "optB88-vdW": -2.1, "RPBE": 0.17, "range": "2.54 eV, 154% of their mean size (0.42 eV without RPBE)", "signs": "differ, but only by RPBE's"}, "clean": {"rev-vdW-DF2": -1.57, "r²SCAN+rVV10": -1.83, "optB88-vdW": -1.62, "RPBE": -0.43}}, "rise_from_the_clean_face_eV": {"rev-vdW-DF2": -0.38, "r²SCAN+rVV10": -0.54, "optB88-vdW": -0.48, "RPBE": 0.59, "range": "1.13 eV, 227% of their mean size (0.16 eV without RPBE)", "signs": "differ, but only by RPBE's"}, "in_rev-vdW-DF2": {"bonded": "N to 1 Ir", "bonded_on_the_clean_face": "N to 1 Ir", "bonds_to_the_slab_Å": {"N14–Ir(s)": [2.16]}, "own_bonds_Å": {"C1–C5": 1.52, "C5–C6": 1.54, "C5–C10": 1.52, "C5–N14": 1.52}, "bader_charge_e": 0.36, "bader_charges_e": {"C1": 0.01, "C5": 0.3, "C6": 0.01, "C10": 0.01, "N14": -0.94}, "work_function_eV": {"the_layer_alone": 6.14, "with_it": 5.51}, "wavenumbers_cm-1": "66 86 94 146 159 221 234 280 290 340 369 410 445 560 705 734 842 903 917 921 987 1008 1129 1148 1171 1265 1318 1342 1344 1375 1381 1395 1409 1430 1445 1454 1573 2759 2785 2942 2982 2988 3010 3024 3032 3041 3161 3326", "to_the_nearest_spectators_Å": ["H16–O(l) 1.83", "H4–F(l) 2.47", "H13–O(l) 2.90"], "structure_Å": "C1 0.00 0.00 3.17; H2 0.02 -0.57 2.22; H3 -0.04 -0.74 3.98; H4 0.94 0.56 3.25; C5 -1.22 0.91 3.24; C6 -1.23 1.68 4.57; H7 -2.10 2.35 4.63; H8 -0.32 2.28 4.69; H9 -1.28 0.97 5.41; C10 -2.51 0.12 3.08; H11 -2.49 -0.50 2.16; H12 -2.62 -0.58 3.92; H13 -3.40 0.76 3.04; N14 -1.14 1.98 2.16; H15 -0.28 2.52 2.34; H16 -1.92 2.64 2.33; Ir(s) -1.17 1.78 0.01; O(l) -3.07 3.99 1.87; F(l) 2.74 2.23 2.94; O(l) -5.80 -0.37 1.86"}, "notes": ["Some of the clean face's values are from a cell of another width."], "run_times": ["a search for a fragment's layers with the learned potential PET-MAD (234 atoms): 5,997 s on 16 vCPUs (AMD EPYC).", "anneals by molecular dynamics, and relaxations with a learned potential, and not DFT (192 atoms): 169 s on one shared H100.", "relaxations with a learned potential, and not DFT, 2 runs (192 to 208 atoms): 2 to 3 s each on one shared H100.", "rev-vdW-DF2 relaxation of a slab in our DFT code, 7 runs (192 to 208 atoms): 476 to 1,046 s each on 16 vCPUs (AMD EPYC, Intel Xeon).", "a run of our DFT code that needed more memory, 2 runs (192 atoms): 425 to 481 s each on 16 vCPUs (AMD EPYC).", "a run of our DFT code that needed more memory (192 atoms): 1,212 s on 32 vCPUs (AMD EPYC).", "rev-vdW-DF2 single point on a slab in our DFT code, with a search for lower electronic states (192 atoms): 1,584 s on 60 vCPUs (Intel Xeon).", "a search for a fragment's poses with the learned potential PET-MAD (166 atoms): 1,036 s on 16 vCPUs (AMD EPYC).", "a search for a fragment's poses among spectators with the learned potential PET-MAD (208 atoms): 1,485 s on 16 vCPUs (AMD EPYC).", "rev-vdW-DF2 single point on a slab in our DFT code, with a search for lower electronic states, 2 runs (192 to 208 atoms): 854 to 1,171 s each on 32 vCPUs (AMD EPYC).", "r²SCAN+rVV10 single point on a slab in our DFT code, with a search for lower electronic states (192 atoms): 1,039 s on 16 vCPUs (AMD EPYC).", "optB88-vdW single point on a slab in our DFT code, with a search for lower electronic states (192 atoms): 357 s on 16 vCPUs (AMD EPYC).", "RPBE single point on a slab in our DFT code, with a search for lower electronic states (192 atoms): 304 s on 16 vCPUs (AMD EPYC).", "rev-vdW-DF2 single point on a slab in our DFT code, with a search for lower electronic states (192 atoms): 203 s on 16 vCPUs (AMD EPYC).", "rev-vdW-DF2 force constants of an adsorbate by finite differences in our DFT code, 3 runs (208 atoms): 1,723 to 2,783 s each on 16 vCPUs (AMD EPYC, Intel Xeon).", "r²SCAN+rVV10 single point on a slab in our DFT code, with a search for lower electronic states (208 atoms): 414 s on 32 vCPUs (AMD EPYC).", "optB88-vdW single point on a slab in our DFT code, with a search for lower electronic states (208 atoms): 146 s on 32 vCPUs (AMD EPYC).", "RPBE single point on a slab in our DFT code, with a search for lower electronic states (208 atoms): 164 s on 32 vCPUs (Intel Xeon)."]}